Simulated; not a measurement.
{"formula": "C18H18BNO", "space_group": "P-1", "property": "Bader charges", "method": {"name": "r²SCAN+rVV10, with Bader's analysis of the density", "program": "our DFT code", "known_error": "In our tests on over 100 crystals, our DFT code's and VASP's mean charges of an element differed by 0.01 e in the median, and by about 0.3 e at most, in perchlorates, where our DFT code's match a calculation with all the electrons."}, "notes": ["Sites are numbered by element in the order of the structure's list, and are given only where an element's atoms differ by 0.05 e or more.", "A Bader charge is not an oxidation state: in a salt it's usually smaller, and in an alloy it also counts how the atoms share the space.", "Our own script averages the atoms' charges, and gives any maximum of the density on a bond between two like atoms of a non-metal or metalloid to those atoms.", "The remaining notes are on the crystal's structure and ground state.", "In a crystal of molecules, the gap in r²SCAN+rVV10 was typically 35 to 45% narrower than by G₀W₀ in our tests."], "values": {"mean_charges_e": {"C": -0.01, "H": 0.04, "B": 2.02, "O": -1.16, "N": -1.53}, "charges_of_unlike_sites_e": {"C1": -0.07, "C2": -0.05, "C3": -0.06, "C4": -0.07, "C5": -0.07, "C6": -0.5, "C7": -0.13, "C8": -0.01, "C9": -0.56, "C10": 0.05, "C11": 0.5, "C12": 0.03, "C13": 0.44, "C14": 0.55, "C15": -0.14, "C16": 0.02, "C17": -0.56, "C18": 0.53, "H1": 0.02, "H2": 0.0, "H3": 0.03, "H4": 0.01, "H5": 0.04, "H6": 0.12, "H7": 0.03, "H8": 0.02, "H9": 0.1, "H10": -0.01, "H11": 0.01, "H12": 0.04, "H13": 0.11, "H14": 0.06, "H15": 0.05, "H16": 0.02, "H17": 0.1, "H18": 0.01}, "mean_basin_volumes_Å3": {"C": 10.4, "H": 6.7, "B": 2.3, "O": 14.5, "N": 11.9}}, "structure": {"cell": {"a": 7.685, "b": 7.619, "c": 12.604, "alpha": 73.72, "beta": 75.58, "gamma": 76.81}, "sites": [["C", "2i", -0.0045, 0.0928, 0.3333], ["C", "2i", 0.0541, 0.0149, 0.8177], ["C", "2i", 0.0925, 0.0132, 0.7045], ["C", "2i", 0.0724, 0.0894, 0.106], ["C", "2i", 0.12, 0.1968, 0.2571], ["C", "2i", 0.1601, 0.1962, 0.1419], ["C", "2i", 0.1735, 0.5141, 0.2113], ["C", "2i", 0.1806, 0.3235, 0.4109], ["C", "2i", 0.2123, 0.527, 0.1007], ["C", "2i", 0.223, 0.3216, 0.287], ["C", "2i", 0.2427, 0.4457, 0.8718], ["C", "2i", 0.2734, 0.4491, 0.7595], ["C", "2i", 0.3953, 0.7703, 0.4466], ["C", "2i", 0.4244, 0.3332, 0.7133], ["C", "2i", 0.4253, 0.2536, 0.2443], ["C", "2i", 0.4616, 0.7843, 0.2161], ["C", "2i", 0.4765, 0.2543, 0.1352], ["C", "2i", 0.498, 0.2212, 0.8958], ["H", "2i", 0.0354, 0.9061, 0.578], ["H", "2i", 0.0364, 0.3749, 0.44], ["H", "2i", 0.1214, 0.099, 0.846], ["H", "2i", 0.1016, 0.0863, 0.0175], ["H", "2i", 0.11, 0.6279, 0.2518], ["H", "2i", 0.1269, 0.5339, 0.9099], ["H", "2i", 0.19, 0.095, 0.6457], ["H", "2i", 0.1787, 0.6589, 0.0418], ["H", "2i", 0.1806, 0.5409, 0.7079], ["H", "2i", 0.2149, 0.185, 0.4637], ["H", "2i", 0.2601, 0.4135, 0.4255], ["H", "2i", 0.27, 0.7359, 0.4375], ["H", "2i", 0.3431, 0.8794, 0.2449], ["H", "2i", 0.4006, 0.7402, 0.5354], ["H", "2i", 0.4, 0.9169, 0.4069], ["H", "2i", 0.3815, 0.7925, 0.8996], ["H", "2i", 0.416, 0.8666, 0.0472], ["H", "2i", 0.4836, 0.7895, 0.6959], ["B", "2i", 0.3079, 0.3301, 0.0698], ["O", "2i", 0.4481, 0.344, 0.6027], ["N", "2i", 0.3536, 0.3336, 0.9403]], "relaxed_in": "r²SCAN+rVV10", "starting_structure": "a measured one from the Crystallography Open Database"}, "ground_state": {"method": "r²SCAN+rVV10", "program": "our DFT code", "energy_above_hull_meV_per_atom": 253, "magnetic_order": "none"}, "notes_on_the_results": {"notes": ["The remaining notes are on the crystal's structure and ground state.", "Its volume ends 6% smaller than in the measured structure from which it began. The calculation leaves out thermal and zero-point expansion."]}, "run_times": {"this_property": ["Our DFT code, r²SCAN+rVV10 single point with Bader charges (78 atoms, 75 k-points): 56 s on 16 vCPUs (AMD EPYC)."]}}